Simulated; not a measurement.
{"fragment": "IrOCp", "formula": "IrC5H5O", "abbreviations": {"Cp": "cyclopentadienyl, C5H5"}, "face": "Ir(100)", "about": "Part of a network of reactions for the thermal atomic layer deposition of Ir on itself. The slab was cut from the crystal at rev-vdW-DF2's lattice (a = 3.859 Å), and is 7.7 Å thick, with its lowest 60% of atoms held. In rev-vdW-DF2 its surface energy is 22% above that of the lowest face that was tried, (111). In rev-vdW-DF2's tests of this slab with Cl, CO and an adatom, a finer k-mesh than the energies' moved an energy of adsorption by up to 0.009 eV (0.5%), a wider cell (where the site was the same) by 0.02 eV (0.9%), and more held layers by 0.06 eV (3.3%), where the percentages are of those energies' mean size. This face is as it was cut. A real clean Ir(100) takes on a denser, nearly hexagonal top layer, which many adsorbates undo, and which wasn't calculated.", "method": "Plane-wave PAW DFT. rev-vdW-DF2 made the structures and vibrations, from starts that learned potentials proposed, and r²SCAN+rVV10, optB88-vdW and RPBE are single points on those structures. optB88-vdW is close kin to rev-vdW-DF2, so their agreement shows little, and RPBE has no dispersion, so it binds large fragments too weakly. A star marks what is adsorbed. Each fragment is alone in its cell on a clean face, where a film that grows is crowded and rough. Energies are electronic, with no zero-point energy unless they say so. The slab is Ir80, with its lowest 48 atoms held, in a cell of 1.19 nm² by 25 Å, with a dipole correction. Its k-mesh is 2×2 shifted for structures and 3×3 shifted for energies, which are extrapolated from a Gaussian smearing of 0.2 eV. Each energy had a search for lower electronic states. rev-vdW-DF2's also tested for a magnet, and the other methods have spin only where it found one. Free molecules and solids were relaxed in rev-vdW-DF2 too, in cells and meshes of their own, and each method has one cutoff for them and the slab. Atoms count as bonded within 1.22 times the sum of their covalent radii plus 0.1 Å, and hollows of different stacking aren't told apart. Wavenumbers are with the slab held still, so by the reduced mass the stretch of a bond to one of its atoms is too low, by up to about half where that atom is much the lighter.", "search": "The learned potential PET-MAD relaxed 112 starts, which were made by docking it at random sites. It then tried 96 changes to the lowest. Another learned potential relaxed 144 more starts. DFT relaxed 2 of the proposed structures.", "known_errors": ["Against 9 binding energies of H, O and small molecules on Ru, Rh and Ir, derived from measurements, the mean absolute error was 0.33 eV (29% of the mean size) in rev-vdW-DF2, 0.49 (43%) in r²SCAN+rVV10, 0.33 (29%) in optB88-vdW and 0.29 (25%) in RPBE. In rev-vdW-DF2, all of them were too strong. RPBE's error is mostly that of NH₃ and two alkanes, which it binds too weakly or not at all. In rev-vdW-DF2, 7 differences between them of over 0.2 eV (0.61 on average) were 25% off, and 100% had the right sign. So rev-vdW-DF2 missed our pass mark (0.2 eV and 25%, with differences under 50% off and 85% right in sign). Trends between faces are barely tested. No measured case had a halogen, a precursor or a large ligand, or was on Mo or a compound.", "In all 26 whole reactions that were checked against tabulated enthalpies (of metal halides, carbonyls and RuO₄), all four methods put the way from the gaseous precursor to the film too far uphill, by a mean 1.6 to 1.9 eV a molecule (47% to 57% of the mean size). Their spread doesn't show this error, and how it's shared among the steps is unknown.", "A random 75 early fragments were searched again, about three times as hard and from another seed. In rev-vdW-DF2 that found a state over 0.1 eV lower (3% of a mean formation energy) in 6 of them, by at most 0.8 eV. The larger ones among them had had about 50 to 65 starts on PET-MAD, where later ones have 112."], "first_starts_that_became_something_else_on_PET-MAD": {"IrO(cyclo[CCHCHCHCH])* + H*": 3, "Ir(cyclo[CH(O)CHCHCHCH])*": 1, "IrO* + (Cp)*": 1, "Ir(CHCHCHCHOCH)*": 1}, "formation_energy_eV": {"reaction": "Ir(solid) + 5 CH4(g) + H2O(g) → IrO(Cp)* + 8.5 H2(g)", "rev-vdW-DF2": 4.46, "r²SCAN+rVV10": 5.0, "optB88-vdW": 4.48, "RPBE": 6.44, "range": "1.98 eV, 39% of their mean size (0.54 eV without RPBE)", "signs": "agree"}, "in_rev-vdW-DF2": {"bonded": "Ir to 4 Ir; C to 1 Ir (×4)", "bonds_to_the_slab_Å": {"Ir1–Ir(s)": [2.51, 2.51, 2.75, 2.75], "C2–Ir(s)": [2.21], "C4–Ir(s)": [2.12], "C6–Ir(s)": [2.12], "C8–Ir(s)": [2.21]}, "own_bonds_Å": {"C2–C4": 1.49, "C4–C6": 1.51, "C6–C8": 1.49, "Ir1–C10": 2.1, "C2–C10": 1.5, "C8–C10": 1.49, "Ir1–O12": 1.74}, "bader_charge_e": -0.2, "bader_charges_e": {"Ir1": 0.6, "C2": -0.09, "C4": -0.1, "C6": -0.1, "C8": -0.09, "C10": -0.09, "O12": -0.64}, "work_function_eV": {"clean": 5.81, "with_it": 5.29}, "d_band_centre_of_the_bonded_atoms_when_clean_eV": -2.02, "largest_move_of_a_slab_atom_Å": 0.2, "wavenumbers_cm-1": "79 91 132 145 164 167 205 220 364 401 476 586 616 728 738 833 866 867 897 913 920 928 952 978 1004 1014 1189 1191 1210 1253 1286 2917 2997 3008 3043 3045", "structure_Å": "Ir1 0.00 0.00 1.82; C2 -2.69 -1.19 2.18; H3 -2.52 -2.15 2.68; C4 -4.11 -0.75 2.01; H5 -4.88 -1.26 2.61; C6 -4.11 0.75 2.01; H7 -4.88 1.26 2.61; C8 -2.69 1.19 2.18; H9 -2.52 2.15 2.67; C10 -1.93 0.00 2.66; H11 -1.66 0.00 3.73; O12 0.80 0.00 3.36; Ir(s) -1.73 -1.40 0.20; Ir(s) -1.73 1.40 0.20; Ir(s) 1.06 -1.42 0.04; Ir(s) 1.06 1.42 0.04; Ir(s) -4.44 -1.36 0.01; Ir(s) -4.44 1.36 0.00"}, "doubts": ["Some of these results are doubtful; see the notes after them."], "notes_on_the_results": {"doubts": ["It has a ring that lies on the slab, and holds its Ir by only one carbon, so it's well on the way to splitting.", "In DFT 1 of its 2 starts didn't stay whole, and the lowest of those became IrO* + (Cp)*, so this minimum may be a high and short-lived one, whose energy is no guide to how strongly the face binds it."]}, "run_times": ["a search for a fragment's poses with the learned potential PET-MAD (92 atoms): 964 s on 16 vCPUs (Intel Xeon).", "relaxations with a learned potential, and not DFT (92 atoms): 20 s on one shared H100.", "rev-vdW-DF2 relaxation of a slab, 3 runs (80 to 92 atoms): 58 to 397 s each on 16 vCPUs (AMD EPYC, Intel Xeon).", "rev-vdW-DF2 single point on a slab, with a search for lower electronic states, 3 runs (80 to 92 atoms): 29 to 641 s each on 16 vCPUs (AMD EPYC, Intel Xeon).", "r²SCAN+rVV10 single point on a slab, with a search for lower electronic states, 2 runs (80 to 92 atoms): 193 to 501 s each on 16 vCPUs (AMD EPYC, Intel Xeon).", "optB88-vdW single point on a slab, with a search for lower electronic states, 2 runs (80 to 92 atoms): 49 to 110 s each on 16 vCPUs (AMD EPYC, Intel Xeon).", "RPBE single point on a slab, with a search for lower electronic states, 2 runs (80 to 92 atoms): 52 to 56 s each on 16 vCPUs (AMD EPYC).", "rev-vdW-DF2 force constants of an adsorbate by finite differences in the DFT code, 2 runs (92 atoms): 855 to 1,119 s each on 16 vCPUs (AMD EPYC, Intel Xeon)."]}